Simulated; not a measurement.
{"formula": "Ti2VCo", "space_group": "P4/mmm", "property": "magnetic ground state among collinear orders", "method": {"name": "r²SCAN", "program": "dft", "known_error": "On metals of V to Ni other than oxides and halides in our tests, it told rightly whether a magnet has a net moment or is an antiferromagnet in 82 of 96, made strong magnets' net moments 14% too large on average, and gave moments to 13 of 22 that have no magnetic order. Its competing phases and elements may have used any of our builds. Put on one zero, their energies agreed within 0.13 meV per atom in nine of ten, but about one magnetic run in fifty ended in another state."}, "notes": ["The moments are spins alone, and a site's is that within a sphere whose radius is about 0.4 of its atom's shortest bond.", "r²SCAN puts the magnetic metals Cr, Fe and Co too low in energy beside many of their compounds, so one that has been made can seem unstable, most of all where that element is among its competing phases.", "Plain r²SCAN's moments in the antiferromagnetic metals that we tested were about right where the measured ones are large, but 1 to 2 μB too high where those are about 2 μB or less. Plain r²SCAN also gives moments, small or large, to many metals that have no magnetic order."], "caution": "Some of these results are doubtful; see the notes after them.", "values": {"magnetic_order": "antiferromagnetic", "kind_of_order_is_decided_in_this_method": false, "net_moment_μB_per_formula_unit": 0.0, "site_moments_μB": {"Ti": [0.13, -0.13], "V": [1.85, -1.85], "Co": [1.29, -1.29]}, "list_of_orders": [{"order": "spins opposed in all of the V–V pairs at 3.06 Å, none of the Co–Co pairs at 3.06 Å, half of the Co–V pairs at 3.08 Å, none of the V–V pairs at 6.12 Å and none at 6.16 Å", "energy_meV_per_magnetic_atom": -58}, {"order": "the ground state's order (spins opposed in all of the V–V pairs at 3.06 Å, none of the Co–Co pairs at 3.06 Å, half of the Co–V pairs at 3.08 Å, none of the V–V pairs at 6.12 Å and all at 6.16 Å)", "energy_meV_per_magnetic_atom": -56}, {"order": "spins opposed in all of the V–V pairs at 3.06 Å, all of the Co–Co pairs at 3.06 Å, all of the Co–V pairs at 3.08 Å, none of the V–V pairs at 6.12 Å and none at 6.16 Å", "energy_meV_per_magnetic_atom": -33}, {"order": "Co opposed to V (spins opposed in none of the V–V pairs at 3.06 Å, none of the Co–Co pairs at 3.06 Å, all of the Co–V pairs at 3.08 Å, none of the V–V pairs at 6.12 Å and none at 6.16 Å)", "energy_meV_per_magnetic_atom": 0}]}, "structure": {"cell": {"a": 3.051, "c": 6.234}, "sites": [["Ti", "2g", 0, 0, 0.264], ["V", "1c", 0.5, 0.5, 0], ["Co", "1d", 0.5, 0.5, 0.5]], "relaxed_in": "r²SCAN", "starting_structure": "a calculated one from the Alexandria database"}, "ground_state": {"method": "r²SCAN", "program": "dft", "energy_above_hull_meV_per_atom": 6}, "notes_on_the_results": {"notes": ["By their coarse meshes of k-points, the list's energies can be several meV off.", "Learned potentials relaxed some other structures of this formula and put them higher, and DFT didn't calculate them, so one may still be lower.", "The magnetic order is undecided, since the lowest states are too close to rank with confidence. One of them has a net moment of 0.6 μB per formula unit, and the values are for another. Spins are opposed in all of the V–V pairs at 3.05 Å and in half of the Co–V pairs at 3.12 Å.", "This is the lowest state found from 14 collinear starts. The list's distances and energies, per V or Co atom, are from rougher runs with fewer k-points, on the structure relaxed from parallel spins. With the two compared states relaxed and with the full k-points, this state lies 62 meV per V or Co atom below the state that parallel spins led to. The order that is lowest in the list ends 0.2 meV per V or Co atom above this one. Some spins of a parallel start turned over by themselves, so there is no relaxed parallel state to compare with. The list leaves out further states, from −10.7 up.", "In its magnetic order, a distortion shifts atoms by up to 0.02 Å, which is averaged out in the structure that is given."]}}